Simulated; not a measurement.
{"formula": "Zn2SeS", "space_group": "R3m", "property": "electronic permittivity and Born charges", "method": {"name": "HSE06 perturbation theory, with the ions held, on the structure from r²SCAN", "program": "dft", "known_error": "In our tests of HSE06 on 19 crystals without moments, the electronic permittivity was typically 2% from the measured one, and at worst 35% too low."}, "notes": ["Those differ slightly, which adds to the error of any difference between the runs, and can by itself fail a check.", "The indices and the reflectance, at normal incidence, hold well below the gap and above the vibrations, and the polarisability is by Clausius and Mossotti's relation. A single permittivity is a mean over directions, and the single index and the reflectance follow from the mean electronic permittivity. The principal indices are listed lowest first, and the birefringence is their spread.", "Tensors have x along a and y in the plane of a and b, and a Born tensor is that of the atom at its site's listed position, with a row for each direction of the field. An element's sites are numbered in the structure's order.", "The structure's stability wasn't tested in HSE06.", "The remaining notes are on the crystal's structure and ground state.", "The gap in r²SCAN is typically 20 to 30% too narrow, by our tests."], "caution": "Some of these results are doubtful; see the notes after them.", "values": {"electronic_permittivity": 5.59, "refractive_index": 2.36, "principal_refractive_indices": [2.36, 2.366, 2.366], "birefringence": 0.006, "reflectance_below_the_gap": 0.164, "electronic_polarisability_Å3_per_formula_unit": 12.2, "electronic_permittivity_tensor": [[5.6, 0, 0], [0, 5.6, 0], [0, 0, 5.57]], "born_charges_e": [{"site": "Zn1", "mean": 1.98, "tensor": [[2.0, 0, 0], [0, 2.0, 0], [0, 0, 1.96]]}, {"site": "Zn2", "mean": 2.08, "tensor": [[2.06, 0, 0], [0, 2.06, 0], [0, 0, 2.12]]}, {"site": "Se", "mean": -1.93, "tensor": [[-1.94, 0, 0], [0, -1.94, 0], [0, 0, -1.91]]}, {"site": "S", "mean": -2.13, "tensor": [[-2.12, 0, 0], [0, -2.12, 0], [0, 0, -2.17]]}]}, "structure": {"cell": {"a": 3.908, "c": 19.163}, "sites": [["Zn", "3a", 0, 0, 0], ["Zn", "3a", 0, 0, 0.4926], ["Se", "3a", 0, 0, 0.6207], ["S", "3a", 0, 0, 0.1216]], "relaxed_in": "r²SCAN", "starting_structure": "a calculated one from the Materials Project"}, "ground_state": {"method": "r²SCAN", "program": "dft", "energy_above_hull_meV_per_atom": 13, "magnetic_order": "none"}, "notes_on_the_results": {"notes": ["The field's k-mesh was a little too coarse. So HSE06's response is corrected by two thirds of the change that r²SCAN shows from that mesh to a converged one, since HSE06's electronic permittivity changed by about that share in our tests. Uncorrected, the mean electronic permittivity is 5.55."]}, "run_times": {"this_property": ["HSE06 single point (4 atoms, 49 k-points): 5 s on 16 vCPUs (AMD EPYC).", "HSE06 DFPT permittivity and Born charges with their ground state, 2 runs (4 atoms): 65 s (49 k-points) and 4.3 min (196 k-points) on 16 vCPUs (AMD EPYC).", "r²SCAN DFPT permittivity and Born charges with their ground state (4 atoms, 196 k-points): 46 s on 4 vCPUs (AMD EPYC).", "r²SCAN DFPT permittivity and Born charges with their ground state (4 atoms, 196 k-points, 196-point k-mesh for the density and further k-points of its own for the field's response): 28 s on 4 vCPUs (AMD EPYC).", "Together these used 92 vCPU-minutes."]}}